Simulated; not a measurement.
{"material": "amorphous Zr₅₅Hf₂₁Ti₁₅La₉ oxide", "family": "amorphous high-κ oxides", "design": {"base": "Zr", "second": "Hf", "second_percent": 21, "third": "Ti", "third_percent": 15, "fourth": "La", "fourth_percent": 9, "nitrogen": 0}, "nominal_atomic_percent": {"Hf": 7.11, "La": 3.05, "O": 66.16, "Ti": 5.08, "Zr": 18.61}, "method": "One cell of this glass, which learned potentials quenched from the melt and DFT then relaxed. One cell's values scatter about the glass's. Springs kept the hot anions from pairing. So fast a quench leaves more disorder than a real glass has, and the composition may really crystallise or unmix. VASP then calculated the cells in r²SCAN+rVV10 at one k-point, without spin. A cell counts as relaxed if no force is over 0.15 eV/Å. A learned potential proposes how the ions follow a strain or a field, and directions in which it slides are pinned. That can leave one cell's modulus a fifth too high. The moduli are Voigt's averages, an upper bound. Neighbours are counted within 1.32 times the cation's usual distance to its three nearest anions, and their means are over the cations. The mean bond length averages each kind of bond's median. The formation energy is from the elements' crystals and molecules, whose runs had their own cutoff and k-meshes, with no correction. The electrons' responses are plain r²SCAN's. The spectrum is of independent electrons on a finer mesh, with the empty bands raised by HSE06's shift. Tauc's line is fitted where α is 30,000 to 200,000 per cm, and no gap is given where it ends well below the cells' lowest transitions. The index is at 633 nm, from ε∞ in a finite field, with that spectrum's dispersion.", "check_against_measurements": {"summary": "Against measurements on dense films and bulk glasses of oxides and oxynitrides, this method's mean error, and its root-mean-square error in a change, were: density 1% low and 5% (45 cases); Young's modulus 18% low and 21% (29 cases); index 1% high and 3% (34 cases); dielectric constant κ 3% low and 37% (76 cases); Tauc gap 13% low and 23% (31 cases, and 1 with no value). Over amorphous materials of all sorts, they were 1% high and 2% for 50 bond lengths, and 1% high and 13% for 53 coordination numbers. No formation energy or thermal conductivity was compared.", "properties": {"density": {"bar": "met", "least_change_taken_as_resolved": "12%"}, "Young's modulus": {"bar": "missed, with an error in a change of 21% (23% among films), against a bar of 11% and 64% for predicting no change", "least_change_taken_as_resolved": "26%"}, "refractive index": {"bar": "missed, with an error in a change of 4.1% among films, against a bar of 3.5% and 19% for predicting no change", "least_change_taken_as_resolved": "7%"}, "dielectric constant κ": {"bar": "missed, with an error in a change of 37% (45% among films), against a bar of 15% and 90% for predicting no change", "least_change_taken_as_resolved": "57%"}, "Tauc gap": {"bar": "missed, with an error in a change of 23%, against a bar of 9% and 39% for predicting no change", "least_change_taken_as_resolved": "26%"}, "mean bond length": {"bar": "missed, with an error in a change of 2.7% among films, against a bar of 2% and 22% for predicting no change", "least_change_taken_as_resolved": "4%"}, "mean coordination number": {"bar": "missed, with an error in a change of 13% (15% among films), against a bar of 10% and 69% for predicting no change", "least_change_taken_as_resolved": "17%"}}}, "known_limit": "In the comparison with measurements, five of nine films with much La or Zr had a calculated κ of 1.6 to 1.8 times the measured one, though two of LaLuO₃ had a third too little. So a rise in κ that comes from adding either may not be real.", "atoms_in_the_cell": {"Hf": 8, "La": 2, "O": 67, "Ti": 5, "Zr": 19}, "density_g_per_cm3": 6.179, "youngs_modulus_gpa": 136.053, "mean_coordination": 6.412, "mean_bond_length_angstrom": 2.129, "formation_energy_ev_per_atom": -3.629, "static_dielectric_constant": 20.856, "refractive_index": 2.17, "tauc_gap_ev": 4.479, "bulk_modulus_gpa": 119.881, "shear_modulus_gpa": 51.895, "electronic_dielectric_constant": 4.541, "hse06_gap_between_levels_at_gamma_ev": 4.512, "failures": [], "structure_from_the_learned_potential": {"cubic_cell_side_angstrom": 10.847, "positions_angstrom": {"Hf": [[9.161, 1.29, 3.735], [5.498, 9.131, 5.208], [5.274, 10.795, 8.127], [2.891, 7.716, 6.945], [4.936, 6.499, 3.351], [1.759, 7.864, 3.918], [2.472, 2.317, 7.67], [0.043, 6.271, 5.991]], "La": [[5.042, 4.767, 7.541], [0.703, 10.29, 6.575]], "O": [[10.822, 7.381, 0.846], [7.885, 5.933, 0.004], [3.04, 7.033, 2.64], [7.477, 1.267, 4.99], [10.417, 8.276, 5.501], [5.054, 2.315, 1.249], [2.367, 9.108, 5.507], [4.421, 9.506, 9.585], [5.217, 6.376, 10.236], [4.084, 6.724, 8.176], [2.051, 6.564, 5.555], [10.316, 5.531, 10.038], [7.126, 10.017, 8.176], [2.301, 8.594, 0.046], [3.735, 1.136, 8.768], [6.566, 5.27, 2.564], [0.951, 9.304, 2.835], [2.598, 2.941, 10.838], [0.495, 2.986, 8.332], [5.039, 3.654, 9.753], [4.897, 8.867, 7.247], [2.683, 1.679, 2.835], [4.082, 2.814, 6.54], [0.656, 4.331, 5.416], [6.618, 8.076, 3.662], [8.379, 10.026, 0.737], [8.669, 6.295, 4.873], [6.861, 8.434, 10.264], [6.839, 6.776, 7.999], [6.543, 4.048, 5.453], [10.822, 2.206, 2.966], [5.961, 1.114, 9.922], [2.699, 4.161, 8.36], [5.168, 7.7, 1.576], [9.234, 10.127, 3.293], [0.331, 6.392, 3.765], [8.486, 1.025, 10.0], [10.568, 9.388, 10.193], [9.413, 4.905, 2.298], [6.039, 10.545, 1.694], [7.377, 3.15, 0.016], [1.283, 1.77, 6.203], [6.517, 1.678, 7.516], [0.979, 6.794, 7.75], [9.368, 7.688, 8.805], [8.721, 7.747, 2.102], [4.291, 5.077, 1.377], [4.327, 9.769, 3.706], [7.608, 9.423, 5.619], [4.2, 4.751, 4.072], [4.604, 7.298, 5.192], [9.7, 5.011, 7.178], [1.384, 0.594, 8.914], [5.171, 0.17, 6.073], [1.772, 4.029, 2.262], [0.071, 0.451, 0.77], [4.959, 1.928, 3.646], [7.272, 4.242, 8.533], [8.97, 2.208, 7.902], [2.032, 6.083, 10.346], [7.919, 2.048, 2.425], [9.844, 0.95, 5.692], [0.049, 2.888, 10.819], [1.98, 8.99, 8.352], [9.285, 3.375, 4.605], [9.652, 10.52, 7.991], [3.101, 0.4, 0.563]], "Ti": [[5.628, 7.739, 8.851], [7.383, 2.475, 9.04], [9.414, 6.191, 1.026], [2.719, 10.082, 9.884], [4.296, 2.155, 10.403]], "Zr": [[5.662, 2.142, 5.44], [7.826, 4.698, 4.077], [10.375, 2.939, 6.437], [4.211, 0.375, 2.437], [10.462, 1.368, 9.514], [0.216, 4.319, 3.429], [8.584, 9.467, 9.519], [10.37, 9.398, 1.476], [7.228, 1.169, 0.831], [8.104, 0.379, 6.745], [1.279, 4.279, 9.835], [3.531, 6.927, 0.559], [6.155, 4.785, 0.394], [8.638, 5.782, 8.716], [3.76, 3.517, 2.666], [6.888, 8.688, 1.496], [8.707, 8.325, 4.322], [1.284, 1.877, 1.395], [0.627, 7.606, 9.629]]}}, "structure_relaxed_by_dft": {"cubic_cell_side_angstrom": 10.848, "positions_angstrom": {"Hf": [[9.162, 1.297, 3.738], [5.508, 9.122, 5.224], [5.282, 10.795, 8.136], [2.876, 7.707, 6.945], [4.933, 6.503, 3.354], [1.75, 7.869, 3.923], [2.473, 2.327, 7.696], [0.031, 6.271, 5.982]], "La": [[5.043, 4.776, 7.544], [0.72, 10.313, 6.567]], "O": [[10.792, 7.409, 0.818], [7.884, 5.923, 0.018], [3.042, 7.055, 2.636], [7.482, 1.276, 4.996], [10.451, 8.285, 5.463], [5.053, 2.313, 1.253], [2.378, 9.105, 5.514], [4.425, 9.499, 9.591], [5.211, 6.372, 10.233], [4.085, 6.726, 8.168], [2.039, 6.559, 5.547], [10.307, 5.522, 10.041], [7.134, 10.021, 8.179], [2.293, 8.609, 0.062], [3.739, 1.122, 8.77], [6.564, 5.255, 2.562], [0.96, 9.312, 2.82], [2.602, 2.94, 10.811], [0.494, 2.988, 8.342], [5.05, 3.625, 9.743], [4.915, 8.862, 7.257], [2.675, 1.675, 2.837], [4.091, 2.805, 6.571], [0.645, 4.339, 5.413], [6.613, 8.061, 3.677], [8.379, 10.02, 0.735], [8.695, 6.292, 4.882], [6.87, 8.427, 10.265], [6.847, 6.782, 8.0], [6.545, 4.045, 5.459], [10.827, 2.201, 2.963], [5.959, 1.1, 9.93], [2.692, 4.186, 8.362], [5.189, 7.665, 1.575], [9.233, 10.13, 3.29], [0.338, 6.388, 3.741], [8.484, 1.016, 9.996], [10.579, 9.425, 10.173], [9.412, 4.901, 2.302], [6.028, 10.534, 1.685], [7.373, 3.135, 0.019], [1.294, 1.791, 6.216], [6.516, 1.674, 7.524], [0.966, 6.799, 7.737], [9.376, 7.688, 8.804], [8.716, 7.741, 2.123], [4.288, 5.08, 1.378], [4.34, 9.768, 3.716], [7.613, 9.433, 5.62], [4.199, 4.752, 4.074], [4.586, 7.298, 5.199], [9.695, 5.01, 7.182], [1.395, 0.6, 8.899], [5.196, 0.159, 6.08], [1.771, 4.026, 2.238], [0.07, 0.462, 0.761], [4.951, 1.929, 3.654], [7.271, 4.25, 8.554], [8.964, 2.223, 7.909], [2.013, 6.105, 10.352], [7.91, 2.033, 2.425], [9.854, 0.961, 5.686], [0.043, 2.895, 10.823], [1.981, 8.987, 8.36], [9.284, 3.368, 4.601], [9.662, 10.528, 7.985], [3.109, 0.41, 0.556]], "Ti": [[5.631, 7.741, 8.852], [7.38, 2.478, 9.046], [9.402, 6.2, 1.041], [2.719, 10.076, 9.889], [4.292, 2.135, 10.409]], "Zr": [[5.661, 2.146, 5.45], [7.831, 4.699, 4.082], [10.377, 2.948, 6.446], [4.212, 0.375, 2.448], [10.469, 1.355, 9.526], [0.22, 4.316, 3.422], [8.592, 9.465, 9.512], [10.374, 9.414, 1.467], [7.23, 1.149, 0.825], [8.106, 0.381, 6.747], [1.268, 4.296, 9.838], [3.524, 6.929, 0.562], [6.152, 4.783, 0.396], [8.642, 5.778, 8.724], [3.764, 3.515, 2.667], [6.884, 8.681, 1.494], [8.711, 8.329, 4.322], [1.286, 1.888, 1.389], [0.621, 7.622, 9.615]]}}, "run_times": ["melt and quench on the learned potential PET-MAD-S 1.6 (with VASP's single points, to correct its pressure), 6 runs (101 to 103 atoms): 5,973 to 6,719 s each on 4 vCPUs (AMD EPYC).", "r²SCAN+rVV10 relaxation in VASP, 6 runs (101 to 103 atoms): 353 to 1,108 s each on 16 vCPUs (AMD EPYC, Intel Xeon).", "r²SCAN response to a field in VASP, 4 runs (101 to 103 atoms): 1,808 to 3,565 s each on 16 vCPUs (AMD EPYC, Intel Xeon).", "r²SCAN+rVV10 force constants in VASP, 4 runs (101 to 103 atoms): 662 to 1,409 s each on 16 vCPUs (AMD EPYC, Intel Xeon).", "r²SCAN+rVV10 elastic constants in VASP, 6 runs (101 to 103 atoms): 992 to 3,644 s each on 16 vCPUs (AMD EPYC, Intel Xeon).", "HSE06 levels in VASP, 4 runs (101 to 103 atoms): 244 to 479 s each on 16 vCPUs (AMD EPYC, Intel Xeon).", "r²SCAN optical spectrum in VASP, 4 runs (101 to 103 atoms): 771 to 1,620 s each on 16 vCPUs (AMD EPYC, Intel Xeon)."]}